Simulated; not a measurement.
{"property": "capture of carriers at a defect's level", "host": "β-Si₃N₄", "formula": "Si3N4", "space_group": "P6_3/m", "defect": "Al on a site of Si next to Hf on a site of Si", "symbol": "Al_Si–Hf_Si", "level": "(-1/-2)", "series": ["Capture at the levels of Al_Si–Hf_Si in β-Si₃N₄", "Capture at the (-1/-2) level of Al_Si in β-Si₃N₄, alone and with a neighbouring defect", "Capture at the (-1/-2) level of Hf_Si in β-Si₃N₄, alone and with a neighbouring defect"], "method": "Every value is calculated by DFT, and not measured, in our plane-wave PAW DFT code. Each is under its method's name: the screened hybrid HSE06; DD-r²SCAN, which is r²SCAN with a share of 1/ε∞ = 0.248 of unscreened exact exchange; the middle-range hybrid HISS; or plain r²SCAN, whose gap is too narrow. The cell has 168 sites, on r²SCAN's lattice, with one mean-value k-point and smooth cutoffs centred on 480 eV (HSE06 and HISS) and 510 eV (DD-r²SCAN and r²SCAN). Each charge's start came from a search of many sites, shapes and spins in r²SCAN and HSE06, on an earlier build. HSE06 relaxed those starts. To find two states that a downhill path joins, one charge's structure is then given the other charge and relaxed. Each method relaxed both states at those spins, and followed each along the line through the minima, with closed shells kept unpolarised. Lower electronic states were searched for at both minima's structures, and not at the other points. The points take a looser SCF tolerance than the default, which moved a test's energy by under 0.2 meV. Where the carrier leaves its orbital on the defect, the difference of the two curves is extended as a straight line. Levels have Kumagai and Oba's correction (Phys. Rev. B 89, 195205), and count from that method's own band edges. The ions beyond the cell are added, as a second vibration that a point charge displaces, to the relaxation energies, Huang–Rhys factors, light, barriers and cross-sections. Cross-sections follow Alkauskas, Yan and Van de Walle (Phys. Rev. B 90, 075202), on each method's anharmonic curves. All take HSE06's electron–phonon coupling with the bands within 26 meV of the edge, uncorrected for the cell's charge, and a point charge's Sommerfeld factor at HSE06's harmonic mean mass. That analysis is by our own code. There is no spin–orbit coupling, dispersion term, vibrational entropy or narrowing of the gap by vibrations.", "lab_check": {"result": "This kind missed most of the marks that were set before it was compared with measurements. Only its levels passed. The figures are HSE06's, mostly for Si, Ge and GaN, and no gate oxide or silicon nitride was checked.", "levels": "Passed in HSE06 and DD-r²SCAN, and missed in the other two. 55 of 57 were found, and missed by 0.13 eV on average (10% of the gap), and by up to 0.67. DD-r²SCAN's missed by 0.13, HISS's by 0.18 and r²SCAN's by 0.28. Differences within a host missed by 0.14 eV, which is 90% of their mean size, though those over 0.2 eV had the right sign in 93% of pairs. The only three in oxides (Ga₂O₃ and ZnO) were all about 0.4 eV too shallow (34 to 71% of their depth). HSE06's gaps of GaN and AlN are 8% too narrow, and the other hybrids' 5 to 16% too wide. Oxides' gaps may be further off.", "relaxation_energies": "Missed. 20 were too large by 0.17 eV on average (53% of the measured mean), as an offset and not a factor, and the other hybrids' were larger still. In GaN about 0.07 eV of that comes from how the measured ones are defined. Changes within a host were good to 28%, and those over 0.1 eV had the right sign in 96% of pairs. Ten phonon energies were 37% too low, largely as they leave out the ions beyond the cell.", "light": "Missed. All 16 energies were too low, by 0.45 eV on average (17%; DD-r²SCAN's missed by 12% and HISS's by 11%) and by up to 1.3 in ZnO, though changes over 0.2 eV within a host all had the right sign. Ten widths in GaN were within 11% on average, but their order was unreliable.", "cross_sections": "Missed badly. 30 of 44 got a value. The 16 that release under three times their relaxation energy were off by a median factor of 10, and by up to 10⁵. The other 14 were off by a median factor of about 6,000, and by up to 10¹⁰ or more, nearly all too low, as were all 7 at attractive centres.", "barriers": "Missed. The cross-sections' own had a value for only 11, which missed by 0.02 eV on average, or as much as their size. Of the 16 classical barriers on the curves, 8 were under 0.1 eV, and the rest were 0.12 to 2.3 eV. So a high barrier or a small cross-section here doesn't show that the real capture is slow."}, "known_error": "A random sample, of 69 levels of 25 defects, was repeated in HSE06 in a cell about twice as large, at one k-point. In gaps over 2 eV the levels moved by 0.3% of the gap on average, the relaxation energies by 1.5% of their mean and the barriers by 5% of theirs. In narrower gaps those were 1.3%, 7% and 27%, the last mostly in a few cases. Cross-sections typically moved under twofold, but at worst by over 10⁵ (in Ge). By the later, fuller set of those repeats, about one in nine distances between the minima, and one in seven Huang–Rhys factors, moved by 10% or more. Searching 26 crossings in all coordinates changed their barriers by about 20% of their mean, and lowered 5 by over 0.1 eV. In a small cell, VASP's HSE06 repeated 172 sums of the two relaxation energies to 0.3% of their mean in the wider gaps, and to 0.5% in the narrower. In one more it ended in another electronic state, and was 55% higher. A barrier that rests on an extended curve is rough. Searching 61 defects again, with three times the random moves, found a lower state at 7 of their 183 stable charges (4%).", "definitions": "Q is the mass-weighted distance along the straight line from the higher charge's minimum (x = 0) to the lower's (x = 1). A charge's relaxation energy is its energy at the other's structure above its own minimum. Its phonon energy is from the cell's curvature along Q about that minimum, and its Huang–Rhys factor counts the phonons in its relaxation. A barrier on the curves is the least classical energy at which the two states meet, with the carrier at its band's edge. Tunnelling or a crossing off the line can make a real activation energy far lower, and a repulsive centre's field adds to it. Marcus's is (released − λ)²/4λ, for the mean relaxation energy λ, where the two are within twofold. A capture is inverted if it releases more than the final charge's relaxation energy. Light's energies are vertical ones, between the level and that band's edge. They're given where they lie in the gap and both charges keep the carrier on the defect, and don't show that it glows. A width is at half height, for a Gaussian. It takes one vibration along the line for all those in the cell, and so is narrower than they would give wherever soft and stiff ones both take part. A cross-section is for direct capture by many phonons alone, into one final structure, and is the coefficient over √(3kT/m), with the density-of-states mass. It leaves out capture through excited or hydrogen-like states, other vibrations, Auger capture and light, so a real one can be far larger. The carrier is taken to be in its band, though many oxides trap holes by themselves. A host's atom between the sites, with an empty site beside it, has sometimes just swung aside by about 1 Å, with its bonds whole. A small v is a vacancy.", "notes_with_values_in_HSE06_unless_they_name_another_method": ["Some of these results are doubtful; see the notes after them."], "band_gap_eV": {"HSE06": 5.77, "DD-r²SCAN": 6.95, "HISS": 6.62, "r²SCAN": 4.99}, "level_above_valence_band_eV": {"HSE06": 5.19, "DD-r²SCAN": 5.76, "HISS": 5.8, "r²SCAN": 4.53}, "distance_between_the_minima_u½Å": {"HSE06": 2.28, "DD-r²SCAN": 2.32, "HISS": 2.3, "r²SCAN": 2.28}, "longest_move_of_an_atom_Å": {"HSE06": 0.13, "DD-r²SCAN": 0.13, "HISS": 0.13, "r²SCAN": 0.13}, "part_of_each_relaxation_energy_from_ions_beyond_the_cell_eV": 0.21, "states": [{"charge": -1, "net_spin_μB": 0, "structure_in_HSE06": "One Al lies on a 4-fold site of Si, with 4 N at 1.82 to 1.85 Å. One Hf lies on a 4-fold site of Si, with 5 N at 1.95 to 2.85 Å. Those two atoms are 3.20 Å apart.", "relaxation_energy_eV": {"HSE06": 1.16, "DD-r²SCAN": 1.27, "HISS": 1.24, "r²SCAN": 1.2}, "phonon_energy_meV": {"HSE06": 39, "DD-r²SCAN": 41, "HISS": 40, "r²SCAN": 40}, "Huang_Rhys_factor": {"HSE06": 26.0, "DD-r²SCAN": 28.0, "HISS": 27.0, "r²SCAN": 26.0}}, {"charge": -2, "net_spin_μB": 1, "structure_in_HSE06": "One Al lies on a 4-fold site of Si, with 4 N at 1.81 to 1.85 Å. One Hf lies 0.30 Å from a 4-fold site of Si, with 5 N at 2.01 to 2.74 Å. Those two atoms are 3.27 Å apart.", "relaxation_energy_eV": {"HSE06": 0.88, "DD-r²SCAN": 0.98, "HISS": 0.95, "r²SCAN": 0.89}, "phonon_energy_meV": {"HSE06": 36, "DD-r²SCAN": 37, "HISS": 37, "r²SCAN": 36}, "Huang_Rhys_factor": {"HSE06": 20.0, "DD-r²SCAN": 22.0, "HISS": 22.0, "r²SCAN": 20.0}}], "electron_capture": {"reaction": "Al_Si–Hf_Si(-1) + e⁻ → Al_Si–Hf_Si(-2)", "centre": "repulsive", "energy_released_eV": {"HSE06": 0.58, "DD-r²SCAN": 1.19, "HISS": 0.83, "r²SCAN": 0.46}, "barrier_on_the_curves_eV": {"HSE06": 0.03, "DD-r²SCAN": 0.02, "HISS": 0.01, "r²SCAN": 0.07}, "Marcus's_barrier_eV": {"HSE06": 0.05, "DD-r²SCAN": 0.0, "HISS": 0.02, "r²SCAN": 0.08}, "emitted_light_eV": {"DD-r²SCAN": 0.21}, "absorbed_light_that_frees_the_carrier_eV": {"HSE06": 1.74, "DD-r²SCAN": 2.46, "HISS": 2.06, "r²SCAN": 1.65}, "direct_multiphonon_cross_section_at_300_K_cm²": {"HSE06": 3.1e-17, "DD-r²SCAN": 6.2e-17, "HISS": 7.6e-17, "r²SCAN": 9e-18}, "its_range_among_the_hybrids_in_decades": 0.4, "in_HSE06": {"coupling_eV_per_u½Å": 0.065, "coupling_taken_at": "Al_Si–Hf_Si(-2)", "Sommerfeld_factor_at_300_K": 0.0019, "coefficient_at_300_K_cm³_per_s": 4.3e-10, "cross_section_cm²": {"150 K": 4.6e-18, "450 K": 7.3e-17}, "its_activation_energy_near_300_K_eV": 0.06}}, "hole_capture": {"reaction": "Al_Si–Hf_Si(-2) + h⁺ → Al_Si–Hf_Si(-1)", "centre": "attractive", "energy_released_eV": {"HSE06": 5.19, "DD-r²SCAN": 5.76, "HISS": 5.8, "r²SCAN": 4.53}, "barrier_on_the_curves_eV": {"HSE06": "over 2.5", "DD-r²SCAN": "over 2.5", "HISS": "over 2.5"}, "Marcus's_barrier_eV": {"HSE06": "over 2.5", "DD-r²SCAN": "over 2.5", "HISS": "over 2.5", "r²SCAN": "over 2.5"}, "emitted_light_eV": {"HSE06": 4.03, "DD-r²SCAN": 4.49, "HISS": 4.56, "r²SCAN": 3.33}, "its_width_at_0_K_eV": {"HSE06": 0.61, "DD-r²SCAN": 0.64, "HISS": 0.63, "r²SCAN": 0.62}, "absorbed_light_that_frees_the_carrier_eV": {"DD-r²SCAN": 6.74}, "doubts_on_the_cross_section": "In HSE06 the capture releases over three times its relaxation energy, where one vibration gives far too little, and other routes usually take over. An attractive centre often captures much faster through its hydrogen-like states.", "direct_multiphonon_cross_section_at_300_K_cm²": {"HSE06": "under 1e-24", "DD-r²SCAN": "under 1e-24", "HISS": "under 1e-24", "r²SCAN": "under 1e-24"}, "in_HSE06": {"coupling_eV_per_u½Å": 0.017, "coupling_taken_at": "Al_Si–Hf_Si(-1)", "Sommerfeld_factor_at_300_K": 41.0}}, "agreement_between_methods": {"the_level_lies": {"in the gap's upper half": "HSE06, DD-r²SCAN, HISS and r²SCAN"}, "the_lower_barrier_on_the_curves_is": {"the electron's": "HSE06, DD-r²SCAN, HISS and r²SCAN"}, "the_electron's_capture_is": {"not inverted": "HSE06, HISS and r²SCAN", "inverted": "DD-r²SCAN"}, "the_hole's_capture_is": {"inverted": "HSE06, DD-r²SCAN, HISS and r²SCAN"}, "range_of_λ_among_the_hybrids_as_percent_of_its_mean": 10}, "atoms_in_HSE06": {"orbital_that_takes_the_carrier": "By Löwdin's projections at x = 0.5 and one k-point, which can make like atoms differ, it has 50% on Hf1 (mostly d), 7% on Si3 (mostly p) and 7% on Si4 (mostly p), and 4% on the half of the atoms that is furthest from the defect.", "bonds_and_near_distances_that_change_most_Å_from_-1_to_-2": ["N8–Hf1 2.851 → 2.743", "N1–Hf1 1.946 → 2.013", "Si3–N11 1.729 → 1.789", "Si4–N10 1.729 → 1.788", "N6–Si1 1.682 → 1.648", "Si2–N7 1.691 → 1.657"], "columns": "atom | place at x = 0, in Å from the defect's middle | move to x = 1, in Å | moments at x = 0 and 1, in μB | Bader charges likewise", "nearest_atoms": ["Al1 | 0.15 -1.41 0.74 | -0.01 0.04 -0.02 | 0.00 0.00 | 2.51 2.51", "Hf1 | -0.15 1.41 -0.74 | -0.05 0.12 0.00 | 0.00 0.35 | 2.43 2.17", "N1 | 0.11 -0.52 -0.84 | -0.04 0.05 -0.01 | 0.00 0.01 | -2.17 -2.22", "N3 | -1.33 -2.49 0.72 | 0.01 0.00 0.00 | 0.00 0.00 | -2.40 -2.40", "N5 | 1.75 2.03 -0.73 | 0.01 0.02 0.00 | 0.00 0.01 | -2.22 -2.25", "N6 | -1.04 1.83 -2.47 | 0.02 -0.03 -0.08 | 0.00 0.04 | -2.23 -2.31", "N7 | -1.04 1.82 1.00 | 0.02 -0.04 0.07 | 0.00 0.04 | -2.23 -2.31", "N8 | 0.10 4.25 -0.73 | 0.01 0.00 0.00 | 0.00 0.01 | -2.39 -2.39", "Si1 | -0.12 1.26 -3.75 | 0.02 -0.02 -0.03 | 0.00 0.01 | 3.19 3.19", "Si2 | -0.11 1.28 2.31 | 0.03 -0.03 0.03 | 0.00 0.01 | 3.20 3.20", "Si3 | -2.58 2.47 0.80 | 0.07 -0.03 -0.09 | 0.00 0.12 | 3.19 3.13", "Si4 | -2.59 2.47 -2.27 | 0.07 -0.03 0.09 | 0.00 0.12 | 3.19 3.13", "N9 | -3.27 1.92 -0.74 | -0.10 -0.02 0.00 | 0.00 0.07 | -2.38 -2.45", "N10 | -3.41 1.97 -3.71 | 0.01 0.00 0.04 | 0.00 0.01 | -2.40 -2.39", "N11 | -3.41 1.97 2.23 | 0.01 0.00 -0.04 | 0.00 0.01 | -2.40 -2.39"]}, "curves_in_HSE06": {"columns": "x | Q in u½Å | the cell's energy in eV above its own minimum, of Al_Si–Hf_Si(-1) | of Al_Si–Hf_Si(-2). Brackets mark a point that the curve leaves out, as one charge's electrons are changing their state there or before it, and a dash one that wasn't obtained.", "points": ["-1.66 | -3.78 | 2.598 | –", "-1.22 | -2.77 | 1.399 | –", "-0.79 | -1.81 | 0.599 | (1.863)", "-0.38 | -0.87 | 0.140 | 1.195", "0.00 | 0.00 | 0.000 | 0.671", "0.25 | 0.57 | 0.060 | 0.394", "0.50 | 1.14 | 0.238 | 0.183", "0.75 | 1.71 | 0.536 | 0.047", "1.00 | 2.28 | 0.952 | 0.000", "1.43 | 3.27 | 1.955 | 0.156", "1.85 | 4.20 | 3.223 | 0.616", "2.26 | 5.14 | 4.788 | 1.412", "2.68 | 6.10 | 6.688 | 2.610"]}, "host_crystal": {"primitive_cell_Å": ["0.0000 0.0000 -2.9061", "3.8027 -6.5865 0.0000", "-7.6055 0.0000 0.0000"], "supercell_matrix": [[0, 2, 1], [0, 1, -1], [-4, -1, 0]], "nearest_image_Å": 13.2, "means_over_directions_in_r²SCAN": {"optical_permittivity": 4.02, "static_permittivity": 7.75, "mean_longitudinal_optical_phonon_meV": 130}, "masses_of_one_band_and_valley_in_HSE06": {"electron": {"density_of_states": 0.71, "harmonic_mean": 0.47}, "hole": {"density_of_states": 1.0, "harmonic_mean": 0.96}}}, "notes_on_the_results": {"notes_with_values_in_HSE06_unless_they_name_another_method": ["This Al_Si–Hf_Si(-1) lies 0.03 eV above the lowest that was found at that charge. The level between the two charges' lowest states is at 5.21 eV from the valence band's edge.", "In the search for starts this pair at -1 and -2 lay above its separated parts at every Fermi level, so there it isn't bound, and would last only while they can't move."]}, "run_times": ["HSE06 relaxation and search for lower electronic states in our DFT code, 3 runs (168 atoms): 19 to 26 s each on one H100.", "HSE06 in our DFT code: both charges' relaxations, the points of both curves, and the searches for lower electronic states (168 atoms): 143 s on one H100.", "HSE06 relaxation of the perfect supercell, and band edges in the primitive cell, in our DFT code (168 atoms): 27 s on one H200.", "HSE06 electron–phonon couplings with the band edges in our DFT code (168 atoms): 107 s on one H100.", "DD-r²SCAN in our DFT code: both charges' relaxations, the points of both curves, and the searches for lower electronic states (168 atoms): 193 s on one H100.", "DD-r²SCAN relaxation of the perfect supercell, and band edges in the primitive cell, in our DFT code (168 atoms): 17 s on one H200.", "HISS in our DFT code: both charges' relaxations, the points of both curves, and the searches for lower electronic states (168 atoms): 201 s on one H100.", "HISS relaxation of the perfect supercell, and band edges in the primitive cell, in our DFT code (168 atoms): 37 s on one H200.", "r²SCAN in our DFT code: both charges' relaxations, the points of both curves, and the searches for lower electronic states (168 atoms): 479 s on 32 vCPUs (Intel Xeon 6975P-C).", "r²SCAN relaxation of the perfect supercell, and band edges in the primitive cell, in our DFT code (168 atoms): 12 s on 32 vCPUs (AMD EPYC)."]}